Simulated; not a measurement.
{"material": "I4/mcm W₅Si₃(110) on P-3m1 SiTe₂(10-10)", "family": "joints between two conductors", "design": {"substrate": "SiTe2", "film": "W5Si3", "fit": 1}, "method": "One abrupt interface between two stoichiometric slabs in vacuum, at 0 K, with the film strained to the substrate. Indices are on the axes of each space group's standard setting. Each crystal was relaxed beforehand in r²SCAN+rVV10 in VASP. The learned potential PET-MAD ranked its faces and endings, and with D3 chose the arrangement, and but for magnetic metals and some other magnets set the film's thinning and inner displacements and each slab's far face, which DFT holds as they are. r²SCAN+rVV10 in our DFT code (PAW, 480 eV, dipole correction) relaxed up to 6 Å on each side of the interface, and the same atoms of each slab alone, for up to three pairs of endings. The values are those of the pair with the highest work of separation less the cost of its two cuts, which is the potential's less what the bare slabs gain in DFT.", "check_against_measurements": {"summary": "The works were compared with published values for 30 pairs. The 6 pairs of solid elements, whose values rest on estimated surface energies, were 0.27 J/m² off (root mean square), but the 24 of a metal on a carbide, nitride or boride, mostly measured as liquid drops and then raised by 28% (the median by which the solid metals' calculated surface energies exceed their liquids' measured surface tensions), were 1.3 J/m² too high on average, and their differences hardly beat predicting none (1.15 against 1.26 J/m²). The work functions of 41 faces, nearly all of elements, were 0.31 eV off, and 0.11 eV too low on average. Works between other compounds, and the distance, are unchecked. About a fifth of the library was added after this comparison: most of its magnets, ordered alloys and semimetals, every crystal of over 24 atoms, and those with Pr, Nd or a noble gas.", "properties": {"work of separation": {"bar": "missed, with an error in a change of 1.18 J/m², against a bar of 0.45 and 1.44 for predicting no change", "least_change_taken_as_resolved": "1.45 J/m²"}, "contact potential": {"bar": "missed, with an error in a change of 0.41 eV, against a bar of 0.30 and 0.82 for predicting no change", "least_change_taken_as_resolved": "0.45 eV"}}}, "warnings": ["Nothing tests how far the two crystals would react in time, or whether this interface could be grown. Other faces, endings or oxygen contents can give very different values."], "caution": "Some of these results are doubtful; see the notes after them.", "substrate": {"formula": "SiTe2", "space_group": "P-3m1", "lattice_lengths_A": [3.786, 3.786, 6.783], "face": "(10-10)", "cells_in_the_ending": 1, "outer_planes_before_relaxing": "Te, Si at 1.1 Å, Te at 2.2 Å", "on_the_relaxed_bare_face": "each element's outermost atom lies at a depth of 0.0 Å for Te and 2.4 Å for Si", "bare_work_function_eV": 4.39}, "film": {"formula": "W5Si3", "space_group": "I4/mcm", "lattice_lengths_A": [9.595, 9.595, 4.925], "face": "(110)", "cells_in_the_ending": 1, "outer_planes_before_relaxing": "W₂Si, W₂ at 1.0 Å, W₂Si₂ at 2.4 Å", "on_the_relaxed_bare_face": "each element's outermost atom lies at a depth of 0.0 Å for Si and 0.3 Å for W", "note": "The lattice lengths are the unstrained crystal's, and the bare levels the strained film's.", "bare_work_function_eV": 4.68}, "fit": "3 cells of W₅Si₃(110) on 4 of SiTe₂(10-10), with [1-1-3] along [2-42-3], in 102.7 Å² and 144 atoms; the film is strained by +2.5% and +0.0% in the plane and −0.7% along its normal", "values": {"work_of_separation_J_per_m2": 2.49, "shortest_distance_across_A": 2.49, "contact_potential_eV": 0.29}, "standard_errors": {}, "definitions": {"work_of_separation_J_per_m2": "The energy to part the interface into two relaxed slabs, with the film still strained.", "shortest_distance_across_A": "The shortest distance between an atom of the substrate and one of the film.", "contact_potential_eV": "The film's work function less the substrate's, on the bare faces that join."}, "search": ["the learned potential PET-MAD, with D3's dispersion, relaxed 30 placings of 3 pairs of endings, and has a work of separation of 2.48 J/m² for this one", "SiTe₂ ends, before relaxing and in one cell of its face, in Te, Si at 1.1 Å, Te at 2.2 Å", "W₅Si₃ ends, before relaxing and in one cell of its face, in W₂Si, W₂ at 1.0 Å, W₂Si₂ at 2.4 Å"], "other_endings": ["in the same DFT with W₅Si₃ ending in Si, W₂Si at 1.0 Å, W₂ at 2.0 Å (the cut goes through a plane of Si₂, and leaves it partly filled, with Si), which ranks 1.11 J/m² behind: contact potential +0.56 eV and work of separation 1.40 J/m², with a bare work function of 4.95 eV for W₅Si₃ and Si–Si nearest across (its joined cell's furthest atom, of Te, moved 1.67 Å; less sure, for a rearranged joined cell, a rearranged bare slab, the start of a reaction or of mixing and a slab that may have changed form)", "in the same DFT with W₅Si₃ ending in Si₂, W₂Si at 1.0 Å, W₂ at 2.0 Å, which ranks 1.17 J/m² behind: contact potential +0.46 eV and work of separation 1.34 J/m², with a bare work function of 4.85 eV for W₅Si₃ and Si–Si nearest across (its joined cell's furthest atom, of Te, moved 0.82 Å; less sure, for a rearranged bare slab)"], "bonding": "shortest distance across 2.49 Å (Si–Si, the film's atom first); contacts within 1.17 times their covalent radii and 0.7 Å of both atoms' shortest: Si–Si 1.0 per nm² at 2.49 Å, W–Si 2.9 per nm² at 2.53–2.56 Å, W–Te 15.6 per nm² at 2.70–3.02 Å", "structure": {"cell_A": [[7.572, 6.783, 0.0], [-7.572, 6.783, 0.0], [0.0, 0.0, 40.32]], "symbols": "Te Si Te Te Si Te Te Si Te Te Si Te Te Si Te Te Si Te Te Si Te Te Si Te Te Si Te Te Si Te Te Si Te Te Si Te Te Si Te Te Si Te Te Si Te Te Si Te Si Si W W Si W W W W Si Si W W Si W W Si Si W W Si W W W W Si Si W W Si W W Si Si W W Si W W W W Si Si W W Si W W Si Si W W Si W W W W Si Si W W Si W W Si Si W W Si W W W W Si Si W W Si W W Si Si W W Si W W W W Si Si W W Si W W", "substrate_atoms": 48, "positions_from_the_learned_potential_A": [[-4.55, 8.11, 7.07], [-2.65, 7.43, 8.6], [0.44, 11.98, 9.54], [-2.02, 8.55, 10.8], [-3.73, 6.73, 11.83], [5.68, 5.17, 12.91], [-3.79, 8.39, 14.0], [-1.84, 6.75, 15.05], [-0.04, 11.98, 16.31], [-1.78, 8.39, 17.34], [-3.76, 7.02, 18.24], [-2.14, 11.19, 19.49], [-0.76, 1.32, 7.07], [-6.44, 7.43, 8.6], [4.23, 5.19, 9.54], [1.76, 1.76, 10.8], [0.06, 13.51, 11.83], [1.89, 5.17, 12.91], [0.0, 1.61, 14.0], [-5.66, 6.75, 15.04], [3.81, 5.35, 16.4], [-5.75, 8.38, 17.33], [-0.19, 0.17, 18.27], [2.15, 4.38, 19.49], [-0.76, 8.11, 7.07], [1.13, 7.43, 8.6], [-3.34, 5.19, 9.54], [1.76, 8.55, 10.8], [0.06, 6.73, 11.83], [-5.68, 5.17, 12.91], [0.0, 8.39, 14.0], [1.91, 6.8, 15.01], [-3.76, 5.24, 16.26], [1.83, 8.63, 17.11], [0.24, 6.97, 18.29], [2.1, 11.23, 19.47], [3.02, 8.11, 7.07], [4.92, 7.43, 8.6], [0.44, 5.19, 9.54], [5.55, 8.55, 10.8], [3.84, 6.73, 11.83], [-1.89, 5.17, 12.91], [3.79, 8.39, 14.0], [5.72, 6.79, 15.0], [0.09, 5.21, 16.33], [-1.8, 1.85, 17.12], [3.8, 7.36, 18.11], [-2.1, 4.43, 19.48], [-0.01, 11.19, 33.25], [-2.53, 11.19, 33.25], [3.78, 9.17, 32.17], [3.78, 6.42, 32.17], [6.3, 7.8, 32.17], [-1.27, 12.24, 31.23], [-1.27, 3.35, 31.22], [2.52, 7.8, 29.8], [5.04, 7.8, 29.8], [3.78, 10.08, 29.85], [3.78, 5.51, 29.85], [-1.26, 3.4, 28.49], [-1.27, 12.19, 28.49], [6.31, 7.8, 27.59], [3.78, 6.43, 27.47], [3.78, 9.16, 27.47], [-2.53, 11.19, 26.48], [-0.0, 11.19, 26.47], [-1.29, 2.37, 25.48], [6.28, 6.43, 25.47], [3.81, 7.79, 25.33], [3.78, 5.41, 24.42], [-3.78, 3.39, 24.42], [5.04, 7.81, 22.98], [2.52, 7.81, 23.06], [-1.28, 3.33, 23.14], [-1.3, 12.31, 23.08], [3.78, 10.11, 21.57], [3.79, 5.44, 21.67], [3.66, 7.72, 20.55], [6.63, 6.52, 20.74], [-1.11, 2.3, 20.91], [-2.53, 4.4, 33.25], [2.51, 11.19, 33.25], [1.25, 2.39, 32.17], [-6.31, 6.42, 32.17], [-3.79, 7.8, 32.17], [-3.79, 5.46, 31.23], [-3.79, 10.13, 31.22], [0.0, 1.01, 29.8], [-5.05, 7.8, 29.8], [1.26, 3.3, 29.85], [1.26, 12.29, 29.85], [3.78, 3.4, 28.49], [-3.79, 5.4, 28.49], [-3.79, 7.8, 27.59], [-6.31, 6.43, 27.47], [1.26, 2.38, 27.47], [2.52, 11.19, 26.48], [-2.53, 4.4, 26.47], [-3.79, 9.17, 25.48], [-3.79, 6.42, 25.48], [-6.31, 7.8, 25.41], [1.28, 12.21, 24.5], [1.27, 3.41, 24.49], [-5.04, 7.79, 23.18], [0.01, 1.02, 23.2], [-3.78, 10.09, 23.08], [-3.79, 5.48, 23.05], [1.21, 3.35, 21.81], [1.23, 12.28, 21.81], [-6.23, 7.84, 20.81], [-3.78, 6.49, 20.72], [-3.77, 9.12, 20.83], [2.51, 4.4, 33.25], [-0.01, 4.41, 33.25], [-1.27, 9.17, 32.17], [-1.27, 6.42, 32.17], [1.26, 7.8, 32.17], [1.26, 5.46, 31.23], [1.26, 10.13, 31.22], [-2.52, 7.8, 29.8], [-0.01, 7.8, 29.8], [-1.26, 10.08, 29.85], [-1.26, 5.51, 29.85], [1.26, 10.19, 28.49], [1.26, 5.4, 28.49], [1.26, 7.8, 27.59], [-1.27, 6.43, 27.47], [-1.26, 9.16, 27.47], [-0.0, 4.4, 26.48], [2.52, 4.4, 26.47], [1.28, 9.16, 25.49], [1.28, 6.43, 25.48], [-1.28, 7.8, 25.41], [-1.28, 5.42, 24.5], [-1.27, 10.19, 24.48], [-0.01, 7.8, 23.21], [-2.53, 7.79, 23.17], [1.26, 10.11, 23.15], [1.29, 5.52, 23.09], [-1.22, 10.13, 21.81], [-1.22, 5.5, 21.81], [-1.3, 7.83, 20.81], [1.01, 6.52, 20.75], [1.16, 9.09, 20.92]], "relaxed_positions_A": [[-4.55, 8.11, 7.07], [-2.65, 7.43, 8.6], [0.44, 11.98, 9.54], [-2.02, 8.55, 10.8], [-3.73, 6.73, 11.83], [5.68, 5.17, 12.91], [-3.79, 8.39, 14.0], [-1.83, 6.77, 15.08], [-0.06, 12.05, 16.37], [-1.79, 8.38, 17.36], [-3.78, 7.07, 18.31], [-2.13, 11.15, 19.48], [-0.76, 1.32, 7.07], [-6.44, 7.43, 8.6], [4.23, 5.19, 9.54], [1.76, 1.76, 10.8], [0.06, 13.51, 11.83], [1.89, 5.17, 12.91], [0.0, 1.61, 14.0], [-5.67, 6.77, 15.08], [3.82, 5.39, 16.39], [-5.76, 8.38, 17.36], [-0.27, 0.27, 18.4], [2.15, 4.36, 19.48], [-0.76, 8.11, 7.07], [1.13, 7.43, 8.6], [-3.34, 5.19, 9.54], [1.76, 8.55, 10.8], [0.06, 6.73, 11.83], [-5.68, 5.17, 12.91], [0.0, 8.39, 14.0], [1.91, 6.81, 15.03], [-3.75, 5.28, 16.28], [1.84, 8.67, 17.08], [0.29, 7.06, 18.42], [2.1, 11.22, 19.46], [3.02, 8.11, 7.07], [4.92, 7.43, 8.6], [0.44, 5.19, 9.54], [5.55, 8.55, 10.8], [3.84, 6.73, 11.83], [-1.89, 5.17, 12.91], [3.79, 8.39, 14.0], [5.72, 6.81, 15.02], [0.12, 5.27, 16.37], [-1.83, 1.89, 17.09], [3.79, 7.4, 18.13], [-2.07, 4.43, 19.46], [-0.01, 11.17, 33.28], [-2.53, 11.18, 33.29], [3.78, 9.16, 32.2], [3.79, 6.41, 32.2], [6.31, 7.78, 32.21], [-1.26, 12.22, 31.26], [-1.26, 3.34, 31.26], [2.53, 7.78, 29.83], [5.05, 7.78, 29.83], [3.79, 10.07, 29.88], [3.79, 5.49, 29.88], [-1.26, 3.39, 28.53], [-1.26, 12.17, 28.53], [6.31, 7.78, 27.62], [3.79, 6.41, 27.5], [3.79, 9.15, 27.5], [-2.52, 11.17, 26.51], [0.0, 11.17, 26.51], [-1.28, 2.36, 25.48], [6.29, 6.41, 25.5], [3.8, 7.79, 25.37], [3.79, 5.41, 24.49], [-3.78, 3.4, 24.44], [5.04, 7.83, 23.06], [2.53, 7.84, 23.1], [-1.23, 3.34, 23.15], [-1.29, 12.31, 23.11], [3.8, 10.13, 21.66], [3.79, 5.47, 21.72], [3.71, 7.75, 20.59], [6.53, 6.5, 20.78], [-1.2, 2.3, 20.93], [-2.53, 4.39, 33.28], [2.52, 11.18, 33.29], [1.26, 2.37, 32.2], [-6.31, 6.41, 32.2], [-3.79, 7.78, 32.21], [-3.79, 5.44, 31.26], [-3.78, 10.12, 31.26], [0.01, 1.0, 29.83], [-5.05, 7.78, 29.83], [1.26, 3.28, 29.88], [1.26, 12.27, 29.88], [3.79, 3.39, 28.53], [-3.78, 5.39, 28.53], [-3.78, 7.78, 27.62], [-6.31, 6.41, 27.5], [1.26, 2.36, 27.5], [2.52, 11.17, 26.51], [-2.52, 4.39, 26.51], [-3.78, 9.16, 25.48], [-3.78, 6.4, 25.51], [-6.3, 7.79, 25.41], [1.26, 12.2, 24.52], [1.25, 3.4, 24.51], [-5.05, 7.81, 23.17], [0.02, 1.01, 23.18], [-3.78, 10.12, 23.13], [-3.78, 5.51, 23.11], [1.24, 3.35, 21.81], [1.26, 12.28, 21.81], [-6.28, 7.84, 20.82], [-3.78, 6.47, 20.77], [-3.79, 9.07, 20.9], [2.52, 4.39, 33.28], [-0.0, 4.39, 33.29], [-1.27, 9.16, 32.2], [-1.26, 6.41, 32.2], [1.26, 7.78, 32.21], [1.26, 5.44, 31.26], [1.26, 10.12, 31.26], [-2.52, 7.78, 29.83], [-0.0, 7.78, 29.83], [-1.26, 10.07, 29.88], [-1.26, 5.49, 29.88], [1.27, 10.17, 28.53], [1.26, 5.39, 28.53], [1.26, 7.78, 27.62], [-1.26, 6.41, 27.5], [-1.26, 9.15, 27.5], [0.0, 4.39, 26.51], [2.53, 4.39, 26.51], [1.28, 9.14, 25.49], [1.28, 6.41, 25.51], [-1.27, 7.79, 25.41], [-1.26, 5.42, 24.52], [-1.25, 10.18, 24.51], [-0.01, 7.8, 23.18], [-2.52, 7.81, 23.17], [1.22, 10.13, 23.16], [1.3, 5.53, 23.12], [-1.24, 10.13, 21.81], [-1.25, 5.5, 21.81], [-1.27, 7.84, 20.82], [1.09, 6.5, 20.79], [1.23, 9.09, 20.94]], "largest_force_eV_per_A": 0.029}, "notes_on_the_results": {"warnings": ["Alone, the slab of SiTe₂ has rearranged, moving an atom of Te by 2.8 Å. Its bare levels are that slab's, and the work is measured against it."]}, "run_times": ["structure search with the learned potential PET-MAD and D3 (144 atoms): 270 s on 16 vCPUs (Intel Xeon).", "r²SCAN+rVV10 relaxation of a slab in our DFT code, 7 runs (48 to 144 atoms): 50 to 530 s each on 16 vCPUs (AMD EPYC).", "r²SCAN+rVV10 single point of a slab in our DFT code, 7 runs (48 to 144 atoms): 100 to 623 s each on 16 vCPUs (AMD EPYC, Intel Xeon)."]}